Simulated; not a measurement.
{"molecule": "WO2I", "what": "The cross section and rate for the ionisation of iododioxotungsten by electrons, with its polarisability, in the gas", "formula": "IO2W", "about": "Each species is calculated as one molecule in vacuum, in its lowest form found. Molecules are chosen to fill series, and some have never been made.", "series": ["The ions of MO2I, in the gas", "The ions of WO2X, in the gas", "The ions of WOₙI, in the gas", "The ions of WO2Iₙ, in the gas"], "method": {"structure": "The lowest form found of the neutral, a doublet, from starts that the learned potential OrbMol-v2 proposed. It was relaxed in ωB97X-D3(BJ), in PySCF.", "cross_section": "The binary-encounter-Bethe (BEB) model of Kim and Rudd (Phys. Rev. A 50, 3954), a formula with no fitted constant, on the binding and kinetic energies of Hartree–Fock orbitals from PySCF 2.15.1. Those are in def2-TZVP. The level with the largest share (53%) of the orbital that ωB97X-D3(BJ)'s ion lacks is moved to ωB97M-V's vertical ionisation energy, as is any that lies above that, and the others keep Hartree–Fock's energies, which are often too deep. The rates depend strongly on those levels, so they're rougher than the peak. It's the total over all the ions that a collision gives, but leaves out excitation followed by autoionisation. Orbitals of like energies are listed together. Atoms beyond Ne have that basis uncontracted, and SBKJC core potentials, after Huo and Kim (Chem. Phys. Lett. 319, 576). Ionisation from those cores is left out.", "on_G₀W₀'s_levels": "The same sum, on ωB97X-D3(BJ)'s orbitals in that basis, with their binding energies from PySCF's G₀W₀ (density-fitted, by analytic continuation), and with no level moved. Each estimates a band of the photoelectron spectrum, without spin–orbit coupling, though beyond about 20 eV a real band often breaks up into satellites. Levels that DFT puts deeper than 40 eV only keep DFT's energies, and are marked so. A level's make-up is Löwdin's, in the free atoms' orbitals. Each spin has levels of its own, which only roughly stand for the ion's multiplets.", "dipole_and_polarisability": "ωB97M-V without its VV10 term, in PySCF, with all electrons in x2c-TZVPPall and diffuse functions. The polarisability is the electronic part alone, from the dipole in small static fields."}, "checks_against_measurements": ["On 1 measured peak cross section of a transition metal's compound, BEB on Hartree–Fock's levels is off by 0.30 Å² (2.0%), but that is too few to judge. BEB on G₀W₀'s levels is off by 9.7%.", "The rates, and the cross sections away from the peak, aren't checked.", "On 23 measured first photoelectron bands of transition metals' compounds (mostly closed shells), G₀W₀ is off by a mean of 0.25 eV (2.6%) and at most 0.7 eV, which passes the limit of 5% that was set beforehand. Their deeper levels aren't checked.", "On 16 measured polarisabilities (of hydrides, halides, three metallocenes and OsO4), ωB97M-V is off by a mean of 0.31 Å³ (3.6%), which passes the limit of 6% that was set beforehand, as do its trends. It had no case like this one, so this counts as unchecked."], "vertical_ionisation_energy_eV": {"ωB97M-V": 9.66, "PBE0-D3(BJ)": 9.58, "r²SCAN-D4": 9.52, "B2GP-PLYP-D3(BJ)": 9.27, "CCSD(T)": 9.4}, "Hartree–Fock_orbitals_[binding_eV,kinetic_eV,electrons]": [[10.9, 26.1, 1, "moved to the ionisation energy"], [11.3, 15.7, 2], [11.5, 13.9, 1], [11.8, 31.5, 1], [12.7, 28.7, 1], [12.9, 22.9, 1], [13.1, 59.8, 1], [13.5, 38.0, 1], [14.1, 64.2, 1], [14.3, 46.3, 1], [15.5, 55.7, 3], [16.3, 58.4, 2], [16.8, 55.0, 1], [16.9, 60.0, 2], [25.3, 11.3, 2], [33.6, 80.4, 2], [35.1, 83.4, 2], [54.9, 51.5, 1], [56.7, 49.4, 2], [58.3, 49.4, 3], [97.3, 36.7, 2], [560.6, 794.6, 4]], "BEB_cross_section_Å²": {"10 eV": 0.0264, "12 eV": 0.327, "15 eV": 1.61, "20 eV": 4.15, "30 eV": 7.56, "50 eV": 10.2, "70 eV": 10.8, "100 eV": 10.6, "200 eV": 8.54, "500 eV": 5.11, "1000 eV": 3.12}, "its_peak": {"eV": 76, "Å²": 10.8}, "BEB_rate_coefficient_for_Maxwellian_electrons_m³_per_s": {"kT = 2 eV": {"value": 2.4e-16, "with_the_methods'_highest_and_lowest_ionisation_energies": [2.4e-16, 2.6e-16]}, "kT = 3 eV": {"value": 2.1e-15, "with_the_methods'_highest_and_lowest_ionisation_energies": [2.1e-15, 2.2e-15]}, "kT = 5 eV": {"value": 1.4e-14, "with_the_methods'_highest_and_lowest_ionisation_energies": [1.4e-14, 1.5e-14]}, "kT = 10 eV": {"value": 7.6e-14, "with_the_methods'_highest_and_lowest_ionisation_energies": [7.6e-14, 7.7e-14]}}, "on_G₀W₀'s_levels": {"G₀W₀_levels_[binding_eV,kinetic_eV,electrons,make-up]": [[9.7, 37.4, 1, "50% W 5d, 21% W 6s"], [10.9, 18.5, 3, "88% I 5p"], [11.1, 20.2, 1, "80% I 5p"], [11.8, 63.5, 2, "94% O 2p"], [11.9, 32.9, 1, "57% I 5p, 34% O 2p"], [12.1, 28.2, 1, "59% I 5p, 23% O 2p"], [13.1, 55.0, 2, "70% O 2p, 24% W 5d"], [13.5, 47.7, 2, "50% O 2p, 21% I 5p"], [13.8, 52.6, 2, "64% O 2p, 34% W 5d"], [14.3, 59.7, 2, "62% O 2p, 26% W 5d"], [14.6, 53.1, 2, "62% O 2p, 32% W 5d"], [21.8, 11.6, 2, "91% I 5s"], [28.7, 83.1, 4, "81% O 2s"], [51.2, 50.2, 3, "98% W 5p", "DFT's"], [51.8, 49.3, 3, "94% W 5p", "DFT's"], [87.1, 37.2, 2, "97% W 5s", "DFT's"], [524.0, 793.9, 4, "100% O 1s", "DFT's"]], "BEB_cross_section_Å²": {"10 eV": 0.0219, "12 eV": 0.469, "15 eV": 2.18, "20 eV": 5.19, "30 eV": 8.97, "50 eV": 11.9, "70 eV": 12.5, "100 eV": 12.1, "200 eV": 9.71, "500 eV": 5.77, "1000 eV": 3.52}, "its_peak": {"eV": 73, "Å²": 12.5}, "BEB_rate_coefficient_for_Maxwellian_electrons_m³_per_s": {"kT = 2 eV": 3.2e-16, "kT = 3 eV": 2.8e-15, "kT = 5 eV": 1.8e-14, "kT = 10 eV": 9.1e-14}, "agreement": "Its first level, at 9.65 eV, is within 1% of ωB97M-V's vertical ionisation energy without its spin–orbit shift. Its peak is 15% above that on Hartree–Fock's levels, and its rate at kT = 3 eV is 30% above theirs."}, "in_ωB97M-V": {"dipole_moment_D": 2.84, "mean_polarisability_Å³": 11.6}, "atoms_in_ωB97X-D3(BJ)_Å": "W 0.000 0.000 0.000; O -0.350 1.039 -1.295; O -1.154 0.138 1.236; I 2.464 -0.517 0.599", "run_times": ["ωB97X-D3(BJ) relaxations of a neutral species, with its vibrations, and its single points in four functionals and with spin–orbit coupling, and its ions at that structure, its Hartree–Fock orbitals and its dipole in small fields, in PySCF (4 atoms): 573 s on 8 vCPUs (AMD EPYC).", "ωB97X-D3(BJ) single points of a neutral and its cation, with the neutral's Hartree–Fock orbitals and G0W0 levels, in PySCF (4 atoms): 72 s on 4 vCPUs (AMD EPYC)."]}